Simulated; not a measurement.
{"formula": "Li5La5Si4N12", "space_group": "P-4b2", "property": "surface energy and band edges", "of": {"face": "(1 0 0)", "termination": "Si, with LiN at 0.25 Å beneath it as cut"}, "method": {"name": "r²SCAN on a slab, with HSE06 for the band edges that are marked so", "program": "dft", "known_error": "In our tests on ten faces, ionisation energies were on average 0.4 eV off in HSE06 and 0.8 in r²SCAN, and up to 1.1 and 1.7 too low (MgO), and seven faces' affinities 0.3 and 0.4 eV off on average, and up to 0.9 and 1.2; the surface energy is untested."}, "notes": ["The band edges are the crystal's own, and leave out the face's states in the gap.", "The cut breaks 9.7 La–N (2.57 to 2.68 Å), 9.7 Li–N (2.17 to 2.24 Å) and 3.2 Si–N (1.76 Å) bonds per nm², for the two new faces together.", "The slab is bare and stoichiometric. A learned potential (PET-OMat) chose its cut and starting positions, from which r²SCAN relaxed it, with its middle held. A reconstruction may have been missed.", "The remaining notes are on the crystal's structure and ground state.", "The gap in r²SCAN is typically 20 to 30% too narrow, by our tests."], "structure": {"cell": {"a": 11.043, "c": 5.586}, "sites": [["Li", "2c", 0, 0.5, 0], ["Li", "8i", 0.1153, 0.293, 0.1443], ["La", "2d", 0, 0.5, 0.5], ["La", "8i", 0.1178, 0.8773, 0.2672], ["Si", "8i", 0.1105, 0.7323, 0.7628], ["N", "4g", 0.2128, 0.7128, 0], ["N", "4h", 0.1722, 0.6722, 0.5], ["N", "8i", 0.0301, 0.3325, 0.8051], ["N", "8i", 0.1062, 0.8909, 0.734]], "relaxed_in": "r²SCAN", "starting_structure": "a calculated one from the Materials Project", "slab": {"atoms": 104, "thickness_A": 22.1, "surface_cell": {"a": 5.59, "b": 11.04, "gamma": 90.0}}}, "values": {"surface_energy_J_per_m2": 1.31, "ionisation_energy_eV": 4.35, "electron_affinity_eV": 1.48, "ionisation_energy_hse06_eV": 4.82, "electron_affinity_hse06_eV": 1.28, "gap_at_face_eV": 2.48, "filled_surface_states_above_valence_top_eV": 0.27, "empty_surface_states_below_conduction_bottom_eV": 0.13, "tensile_surface_stress_averaged_over_directions_N_per_m": 0.7, "outer_atoms_move_out_from_slab_middle_A": {"Si": -0.48}}, "ground_state": {"method": "r²SCAN", "program": "dft", "energy_above_hull_meV_per_atom": 0, "magnetic_order": "none"}, "run_times": {"this_property": ["The learned potential PET-OMat, first guess at the structure, which DFT may not use (52 atoms): 10 s on 4 vCPUs (AMD EPYC).", "The learned potential PET-OMat, screening and relaxations of candidate slabs, 4 runs: from 2.5 min (at most 128 atoms, 1 face) to 9.6 min (at most 200 atoms, 6 faces) on 16 vCPUs (Intel Xeon), summing to 18 min.", "r²SCAN relaxation in a fixed cell, 6 runs (cell with vacuum): from 36 s (52 atoms, 6 k-points, 10 steps) to 12 min (260 atoms, 4 k-points, 9 steps) on 16 vCPUs (Intel Xeon), summing to 24 min.", "r²SCAN single point, 13 runs: from 15 s (52 atoms, 32 k-points) to 6.5 min (260 atoms, 4 k-points, cell with vacuum) on 16 vCPUs, summing to 24 min.", "r²SCAN single point, 2 runs (52 atoms): 69 s (24 k-points) and 84 s (20 k-points) on 4 vCPUs (Intel Xeon).", "r²SCAN single point, 2 runs (260 atoms, 25 k-points, cell with vacuum): 14 to 16 min each on 32 vCPUs (Intel Xeon).", "r²SCAN single point with band energies, 3 runs (cell with vacuum): from 67 s (104 atoms, 8 k-points, bands at 22 k-points) to 5.0 min (260 atoms, 4 k-points, bands at 14 k-points) on 16 vCPUs, summing to 11 min.", "r²SCAN single point with band energies (52 atoms, 12 k-points, bands at 1 k-point): 45 s on 4 vCPUs (Intel Xeon).", "HSE06 single point with band energies (52 atoms, 12 k-points, bands at 2 k-points): 72 s on 32 vCPUs (Intel Xeon).", "HSE06 single point, 3 runs (cell with vacuum): from 2.0 min (156 atoms, 2 k-points) to 5.1 min (104 atoms, 3 k-points) on 16 vCPUs, summing to 9.4 min.", "Together these used 40 vCPU-hours.", "These runs were for 4 cuts of its faces together."]}}